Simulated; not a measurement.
{"material": "amorphous SiO₂/largely crystalline HfO₂ with an oxide layer of 50% Al and 50% Be, at 3.6×10¹⁴ cations/cm²", "family": "thinner and thicker dipole layers between amorphous silica and largely crystalline hafnia", "design": {"dopant": "Be", "codopant": "Al", "share": 50, "cations": 4}, "added_cations_1e14_per_cm2": {"Al": 1.81, "Be": 1.81}, "method": "Learned potentials made this structure. NEP89 quenched the two films, and PET-MAD relaxed them, and then, with every mass set to 25 u, melted the middle of the stack at 5000 K, held it at 3200 K for 4.5 ps, cooled it to 1400 K in 9 ps and then to 100 K, and relaxed it. r²SCAN at 500 eV (PAW, Γ point, dipole correction) then relaxed it for up to 12 steps, towards 0.12 eV/Å. Atoms tagged 0 stayed where the potentials put them, and those tagged 2 moved as one body. The undoped stacks' and crystalline oxides' values were calculated beforehand in the DFT code, with the same PAW files. A threshold shift is the vacuum step of a blank, which is the same stack with a layer of HfO₂, less this stack's. The blank's layer has as many cations as this one. What HSE06 adds to the blank is taken from a blank with eight. No cell was tested for whether bonds still join the silica to the hafnia.", "check_against_measurements": "At this dose the method failed its check. With La, Al and Y, mean shifts from the blank were 0.165 V off, where predicting no shift gives 0.166, though the three came out in the measured order. From the stack with no layer, which wasn't the check's zero, they were 0.05 V off. The measured values were interpolated or scaled from other doses, and the other elements and quantities are unchecked at this one. Measured with Al alone, in other stacks: +40 mV for each 10¹⁴/cm² (Suarez-Segovia et al., IEEE Electron Device Letters), and +0.12 V for 0.56 nm of its oxide (Zheng et al., IEEE Transactions on Electron Devices, 2022). No measured shift was compared for Be.", "limits": "There is no silicon channel, gate metal or fixed charge, and the layer was put at the interface by hand. The potentials have no explicit long-range electrostatics. PET-MAD's energies favour large dipoles more than r²SCAN's do, so it probably exaggerates differences between layers. The slab's free faces can set its gap. The melt's height is fixed by an assumed volume for each oxide, which the added thickness mostly repeats.", "note": "This is one small glass. Its step scatters from glass to glass by 0.6 to 1.2 V, depending on the layer, so only the mean of many is a prediction. A state's shares are as the DFT code divides it among the atoms, and another division would give other shares.", "zero_of_the_shifts": "The blank only adds HfO₂ to HfO₂, which should shift nothing, yet its vacuum step lies 0.21 ± 0.05 V from that of the stack with no layer, for an unknown cause. So the zero of these shifts is unsure by about that much, and those from the blank were mostly more negative than the measured ones.", "threshold_shift_of_all_cells_V": {"mean": 0.135, "standard_error": 0.071, "cells": 126, "mean_from_the_stack_with_no_layer": 0.341}, "r2SCAN": {"vacuum_step_hafnia_less_silica_eV": -1.577, "slab_gap_eV": 3.472, "highest_filled_state_shares": {"Si": 0.03, "O": 0.94, "Hf": 0.0, "Al": 0.0, "Be": 0.03}, "lowest_empty_state_shares": {"Si": 0.0, "O": 0.39, "Hf": 0.61, "Al": 0.0, "Be": 0.0}, "threshold_shift_V": 0.133, "largest_force_left_eV_per_angstrom": 0.071, "dopants": {"Al": {"effective_coordination_number": 3.92, "oxygen_bond_angstrom": 1.762, "share_of_its_oxygens_on_Si": 0.75, "share_of_its_oxygens_on_Hf": 0.75}, "Be": {"effective_coordination_number": 2.9, "oxygen_bond_angstrom": 1.547, "share_of_its_oxygens_on_Si": 0.67, "share_of_its_oxygens_on_Hf": 0.33}}, "Si_O_Si_bridges": 42, "oxygens_on_one_Si": 12, "O_O_bonds": 0}, "structure_from_the_learned_potentials": {"cell_angstrom": [10.5, 10.5, 27.0], "elements": "Si O O O O O O Si O Si O O Si O Si Si O O O O O O O Si O Si Si Si O Si O O Si O Si O O O Si Si O O O O O O Si Si O O O O O O Si Si O O O O O Si Si O O O O Si O Si O Si Hf O O Hf O O Hf Hf Hf O O Hf O O Hf O O O O O O Hf Hf O O Hf O O O O O O O O Hf O O Hf O O Hf Hf O O Hf O O O O O O Hf O Hf O O O Hf O O O Hf Hf Hf Hf O O O O O Hf Hf O O O Al Be Be Al O O", "tags": "111010101010111010011001010101100011111010010110000111001101001101000001211112221112221121212212111211121112221221221211222121111212212121212222111111111", "positions_angstrom": [[6.93, 2.559, 10.808], [2.561, 10.185, 11.419], [2.377, 7.505, 11.318], [4.388, 4.452, 5.979], [4.268, 0.304, 14.804], [7.135, 4.186, 5.912], [1.546, 2.377, 11.604], [8.097, 5.47, 6.288], [7.959, 1.797, 11.839], [2.338, 1.19, 5.723], [6.46, 1.451, 9.685], [5.652, 2.505, 7.356], [5.537, 7.062, 9.493], [6.985, 6.359, 9.834], [9.708, 5.131, 12.404], [0.326, 8.301, 8.348], [8.031, 8.828, 11.482], [5.387, 7.601, 7.957], [7.51, 8.94, 6.89], [5.678, 0.018, 11.76], [3.614, 5.709, 12.566], [2.685, 3.723, 7.691], [7.8, 0.941, 7.481], [1.008, 3.622, 10.651], [9.202, 10.196, 5.335], [7.946, 1.705, 13.477], [0.176, 9.542, 5.666], [3.085, 6.048, 11.094], [9.549, 5.746, 5.587], [2.76, 1.381, 11.226], [9.716, 6.666, 11.746], [5.148, 8.707, 5.695], [6.307, 1.23, 8.128], [0.181, 9.492, 7.28], [1.666, 8.868, 10.876], [5.66, 3.18, 11.559], [9.588, 8.076, 9.406], [4.233, 6.216, 9.961], [7.375, 5.005, 9.022], [5.132, 10.328, 5.951], [6.056, 5.825, 13.472], [1.743, 5.409, 5.751], [5.978, 4.854, 8.193], [2.089, 4.857, 10.624], [0.517, 6.892, 7.558], [3.177, 1.689, 9.666], [4.608, 5.408, 13.79], [0.481, 6.482, 5.984], [0.49, 7.967, 5.198], [2.345, 2.781, 5.266], [3.814, 0.568, 5.406], [5.564, 8.356, 10.469], [1.585, 8.809, 9.26], [10.098, 4.193, 11.102], [2.765, 4.144, 6.121], [6.256, 7.944, 6.626], [7.681, 3.72, 9.921], [5.985, 8.668, 13.16], [8.501, 5.274, 7.863], [3.761, 1.484, 12.502], [6.557, 0.323, 5.288], [7.849, 10.387, 6.219], [6.43, 9.116, 11.578], [0.191, 9.05, 11.518], [1.267, 0.123, 5.094], [0.928, 2.872, 9.206], [5.297, 0.058, 7.577], [2.272, 2.344, 8.437], [1.971, 1.234, 7.307], [5.749, 4.013, 6.802], [7.004, 6.656, 6.008], [9.44, 8.083, 11.047], [10.032, 2.213, 21.471], [1.959, 5.767, 16.199], [6.909, 9.236, 15.993], [0.783, 5.569, 17.831], [10.042, 3.857, 18.308], [3.634, 3.962, 21.898], [2.192, 7.461, 20.376], [4.783, 5.71, 21.464], [3.252, 4.08, 16.087], [7.677, 2.181, 16.443], [7.058, 7.615, 18.117], [10.031, 5.712, 21.48], [6.032, 5.711, 19.879], [6.074, 0.46, 21.845], [0.809, 2.386, 17.659], [0.029, 3.456, 15.979], [8.883, 7.464, 21.906], [1.78, 9.358, 16.12], [8.886, 0.469, 21.906], [1.952, 0.464, 18.229], [8.884, 3.961, 21.901], [4.781, 9.208, 21.47], [0.622, 9.34, 17.763], [0.782, 9.206, 19.894], [7.315, 3.883, 18.281], [8.644, 4.033, 16.76], [0.265, 4.703, 13.567], [0.826, 3.964, 21.844], [8.264, 4.847, 12.964], [3.236, 8.35, 13.978], [2.158, 3.979, 18.11], [3.31, 9.209, 20.082], [9.543, 6.053, 17.087], [10.116, 0.767, 17.274], [4.186, 9.904, 13.112], [8.562, 2.214, 20.082], [0.826, 0.463, 21.844], [7.448, 7.463, 20.372], [7.603, 5.338, 15.643], [3.634, 7.461, 21.896], [10.033, 9.212, 21.481], [2.936, 7.583, 15.733], [8.561, 9.215, 20.095], [3.306, 5.711, 20.081], [8.41, 0.283, 16.382], [0.789, 2.212, 19.888], [4.157, 5.96, 15.274], [4.826, 0.62, 17.658], [0.78, 5.716, 19.892], [3.313, 2.21, 20.087], [6.075, 3.968, 21.844], [6.122, 2.304, 17.791], [3.635, 0.459, 21.9], [5.865, 9.226, 17.796], [2.404, 2.172, 16.178], [6.457, 2.081, 13.968], [4.171, 8.623, 16.918], [7.449, 0.464, 20.378], [1.537, 7.511, 18.154], [8.56, 5.714, 20.091], [6.074, 7.457, 21.84], [8.121, 7.226, 16.397], [7.446, 3.964, 20.372], [3.24, 0.329, 16.483], [4.781, 2.211, 21.477], [9.391, 8.882, 16.86], [6.035, 2.217, 19.894], [8.226, 7.566, 14.444], [0.825, 7.463, 21.854], [6.035, 9.207, 19.887], [2.196, 3.96, 20.372], [2.198, 0.46, 20.373], [4.229, 3.79, 14.155], [7.303, 0.304, 18.154], [8.13, 0.119, 14.195], [5.068, 2.599, 13.079], [7.45, 5.589, 13.999], [10.268, 3.504, 14.394], [7.33, 9.008, 14.225], [9.215, 2.412, 14.135], [4.789, 3.523, 17.069]]}, "structure_after_r2SCAN": {"cell_angstrom": [10.5, 10.5, 27.0], "elements": "Si O O O O O O Si O Si O O Si O Si Si O O O O O O O Si O Si Si Si O Si O O Si O Si O O O Si Si O O O O O O Si Si O O O O O O Si Si O O O O O Si Si O O O O Si O Si O Si Hf O O Hf O O Hf Hf Hf O O Hf O O Hf O O O O O O Hf Hf O O Hf O O O O O O O O Hf O O Hf O O Hf Hf O O Hf O O O O O O Hf O Hf O O O Hf O O O Hf Hf Hf Hf O O O O O Hf Hf O O O Al Be Be Al O O", "tags": "111010101010111010011001010101100011111010010110000111001101001101000001211112221112221121212212111211121112221221221211222121111212212121212222111111111", "positions_angstrom": [[6.989, 2.586, 10.752], [2.602, 10.236, 11.386], [2.386, 7.538, 11.295], [4.388, 4.452, 5.979], [4.451, 0.472, 14.686], [7.135, 4.186, 5.912], [1.556, 2.398, 11.596], [8.097, 5.47, 6.288], [8.068, 1.85, 11.742], [2.338, 1.19, 5.723], [6.485, 1.465, 9.673], [5.652, 2.505, 7.356], [5.541, 7.071, 9.49], [6.986, 6.364, 9.827], [9.798, 5.197, 12.363], [0.326, 8.301, 8.348], [8.076, 8.882, 11.453], [5.387, 7.601, 7.957], [7.51, 8.94, 6.89], [5.743, 0.068, 11.67], [3.688, 5.785, 12.526], [2.685, 3.723, 7.691], [7.8, 0.941, 7.481], [1.022, 3.645, 10.637], [9.202, 10.196, 5.335], [8.094, 1.8, 13.372], [0.176, 9.542, 5.666], [3.093, 6.082, 11.072], [9.549, 5.746, 5.587], [2.789, 1.432, 11.205], [9.777, 6.727, 11.721], [5.148, 8.707, 5.695], [6.307, 1.23, 8.128], [0.181, 9.492, 7.28], [1.702, 8.913, 10.85], [5.74, 3.236, 11.51], [9.593, 8.104, 9.399], [4.228, 6.236, 9.929], [7.378, 5.019, 9.009], [5.132, 10.328, 5.951], [6.177, 5.964, 13.35], [1.743, 5.409, 5.751], [5.978, 4.854, 8.193], [2.115, 4.869, 10.63], [0.517, 6.892, 7.558], [3.208, 1.728, 9.651], [4.739, 5.523, 13.704], [0.481, 6.482, 5.984], [0.49, 7.967, 5.198], [2.345, 2.781, 5.266], [3.814, 0.568, 5.406], [5.585, 8.351, 10.486], [1.599, 8.822, 9.239], [10.111, 4.241, 11.056], [2.765, 4.144, 6.121], [6.256, 7.944, 6.626], [7.735, 3.732, 9.87], [6.066, 8.775, 13.147], [8.501, 5.274, 7.863], [3.828, 1.576, 12.441], [6.557, 0.323, 5.288], [7.849, 10.387, 6.219], [6.477, 9.15, 11.543], [0.231, 9.116, 11.493], [1.267, 0.123, 5.094], [0.93, 2.87, 9.207], [5.297, 0.058, 7.577], [2.272, 2.344, 8.437], [1.971, 1.234, 7.307], [5.749, 4.013, 6.802], [7.004, 6.656, 6.008], [9.486, 8.142, 11.034], [10.248, 2.44, 21.342], [2.103, 5.945, 16.066], [7.093, 9.439, 15.898], [0.968, 5.785, 17.713], [10.246, 4.078, 18.174], [3.85, 4.189, 21.769], [2.407, 7.688, 20.247], [4.998, 5.937, 21.335], [3.432, 4.266, 16.013], [7.862, 2.387, 16.306], [7.285, 7.841, 18.021], [10.246, 5.94, 21.351], [6.248, 5.938, 19.75], [6.29, 0.687, 21.717], [1.003, 2.58, 17.528], [0.179, 3.556, 15.852], [9.098, 7.691, 21.778], [1.984, 9.578, 16.015], [9.101, 0.696, 21.777], [2.156, 0.683, 18.112], [9.099, 4.188, 21.773], [4.996, 9.435, 21.341], [0.817, 9.569, 17.633], [0.997, 9.433, 19.766], [7.524, 4.082, 18.159], [8.831, 4.243, 16.636], [0.422, 4.768, 13.455], [1.041, 4.191, 21.716], [8.393, 4.912, 13.016], [3.33, 8.478, 13.907], [2.35, 4.196, 17.986], [3.525, 9.436, 19.953], [9.75, 6.243, 16.91], [10.305, 0.962, 17.176], [4.274, 10.006, 13.035], [8.777, 2.441, 19.954], [1.041, 0.69, 21.716], [7.663, 7.69, 20.244], [7.697, 5.548, 15.597], [3.849, 7.688, 21.768], [10.248, 9.439, 21.353], [3.091, 7.752, 15.68], [8.776, 9.442, 19.966], [3.522, 5.938, 19.952], [8.611, 0.489, 16.25], [1.004, 2.439, 19.76], [4.322, 6.116, 15.183], [5.037, 0.819, 17.536], [0.996, 5.942, 19.764], [3.528, 2.437, 19.959], [6.29, 4.194, 21.716], [6.331, 2.506, 17.665], [3.85, 0.686, 21.772], [6.063, 9.436, 17.682], [2.601, 2.36, 16.066], [6.612, 2.193, 13.879], [4.386, 8.801, 16.805], [7.664, 0.691, 20.249], [1.764, 7.73, 17.998], [8.775, 5.941, 19.963], [6.289, 7.684, 21.712], [8.312, 7.43, 16.291], [7.661, 4.191, 20.244], [3.445, 0.527, 16.371], [4.996, 2.438, 21.348], [9.601, 9.09, 16.71], [6.25, 2.444, 19.765], [8.373, 7.739, 14.342], [1.04, 7.69, 21.725], [6.251, 9.434, 19.759], [2.412, 4.188, 20.243], [2.413, 0.687, 20.245], [4.394, 3.905, 14.094], [7.521, 0.521, 18.028], [8.28, 0.238, 14.07], [5.172, 2.663, 13.037], [7.54, 5.716, 13.961], [10.444, 3.558, 14.277], [7.457, 9.164, 14.134], [9.406, 2.457, 14.006], [4.976, 3.714, 16.986]]}, "run_times": ["melt and quench of 2 cells with the learned potential PET-MAD, 64 runs (153 atoms): 2,022 to 5,559 s each on 4 vCPUs (AMD EPYC, Intel Xeon).", "r²SCAN relaxation, 128 runs (153 atoms): 87 to 717 s each on 16 vCPUs (AMD EPYC, Intel Xeon).", "HSE06 single point, 4 runs (153 atoms): 352 to 826 s each on 16 vCPUs (AMD EPYC, Intel Xeon)."]}